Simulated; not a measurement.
{"formula": "LaRh3Cu2", "space_group": "P6/mmm", "property": "magnetic ground state among collinear orders", "method": {"name": "r²SCAN", "program": "dft", "known_error": "On metals with no moment on V to Ni or in an f shell in our tests, it told rightly whether a magnet has a net moment or is an antiferromagnet in 4 of 7, gave moments to 7 of 18 that have no magnetic order, and made weak magnets' moments several times too large. Its competing phases and elements may have used any of our builds. Put on one zero, their energies agreed within 0.13 meV per atom in nine of ten, but about one magnetic run in fifty ended in another state."}, "notes": ["The moments are spins alone, and a site's is that within a sphere whose radius is about 0.4 of its atom's shortest bond."], "caution": "Some of these results are doubtful; see the notes after them.", "values": {"magnetic_order": "antiferromagnetic", "kind_of_order_is_decided_in_this_method": false, "net_moment_μB_per_formula_unit": 0.0, "site_moments_μB": {"Rh": [0.27, -0.27]}, "list_of_orders": [{"order": "the ground state's order (spins opposed in all of the Rh–Rh pairs at 4.03 Å)", "energy_meV_per_magnetic_atom": -1.1}, {"order": "no moments", "energy_meV_per_magnetic_atom": 0}]}, "structure": {"cell": {"a": 5.323, "c": 4.038}, "sites": [["La", "1a", 0, 0, 0], ["Rh", "3g", 0.5, 0, 0.5], ["Cu", "2c", "1/3", "2/3", 0]], "relaxed_in": "r²SCAN", "starting_structure": "a calculated one from the Alexandria database"}, "ground_state": {"method": "r²SCAN", "program": "dft", "energy_above_hull_meV_per_atom": 17}, "notes_on_the_results": {"notes": ["By their coarse meshes of k-points, the list's energies can be several meV off.", "The magnetic order is undecided, since the lowest states are too close to rank with confidence. The values are for one of them. Spins are parallel out to 2.66 Å, and opposed in all of the Rh–Rh pairs at 4.04 Å and in none at 4.61 Å. The spins form alternating (001) layers, 4.0 Å apart. Only some starts reach its moments, and DFT often gives such a metal moments that the real one lacks, so this one's may not be real.", "This is the lowest state found from eight collinear starts. The list's distances and energies, per Rh, are from rougher runs with fewer k-points, on the structure relaxed from parallel spins. With the two compared states relaxed and with the full k-points, this state lies 1.6 meV per Rh below the state without moments."]}}